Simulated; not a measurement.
{"material": "amorphous Zn₀.₈Y₀.₂O₁.₁ on GaN", "family": "amorphous insulators on GaN and silicon carbide", "design": {"channel": "GaN", "host": "Zn", "guest": "Y", "share": 0.2, "nitrogen": 0}, "what": "one cell of amorphous Zn₀.₈Y₀.₂O₁.₁", "formula": "Y12Zn48O66", "method": "Quenched from the melt with the learned potential PET-MAD, which also gave the vibrations, and relaxed with its cell in r²SCAN (our DFT code). The gap with vibrations is from one snapshot, so its difference from the gap at rest is noisy. A gap is at Γ. It passes over one filled level for every 20 anions, and up to as many empty ones that are spread over fewer than ten atoms. The optical permittivity is from r²SCAN in VASP.", "check_against_measurements": {"summary": "Barriers for holes were compared with 18 photoemission values from three groups, mostly of simple oxides on GaN. A change of insulator within one group's values was 0.63 eV off, against 1.03 eV for predicting no change, but among the metal oxides alone it was hardly better than predicting no change. Barriers for electrons failed the same check (1.6 eV off, no better than no change), and oxynitrides, the interface's own dipole and the other properties are unchecked.", "properties": {"barrier for holes": {"bar": "missed, with an error in a change of 0.63 eV, where 0.5 was allowed and predicting no change gives 1.03", "least_change_taken_as_resolved": "0.65 eV"}}, "failed": {"barrier for electrons": "an error in a change of 1.63 eV, against a bar of 0.50 and 1.60 for predicting no change"}}, "known_limit": "Against 12 measured cases on GaN and SiC, ten of this method's conduction edges were within about 0.8 eV, as often high as low. MgO's was about 3 eV too low, and that of an oxide of Al and Ti 1.5 eV too high. So a change in the barrier for electrons between insulators was no better than predicting none.", "caveats": ["By our own rule, a cell is partly crystallised if its cations' strongest Bragg peak is over half a perfect crystal's. Glassy ones have 0.15 to 0.4 of it, and some lie between.", "The hybrid's gaps of these glasses can miss those of real films by about 2 eV either way. Silica's is 9.9 eV against a measured 8.9 (Afanas'ev and Stesmans, 2000), and MgO's barriers on GaN are 2.3 eV for holes and 0.1 for electrons, against a measured 1.2 and 2.8 (Supardan and colleagues, 2019)."], "quench_ps": 15.6, "partly_crystallised": false, "density_g_cm3": 5.385, "optical_permittivity_zz": 4.054, "gap_ev": {"r2scan": 1.932, "hse06": 3.098, "dielectric_dependent_pbe0": 3.792, "dielectric_dependent_pbe0_with_vibrations": 3.583}, "cations": {"Y": {"anions_around": 6.25, "median_bond_angstrom": 2.295}, "Zn": {"anions_around": 3.896, "median_bond_angstrom": 1.979}}, "largest_force_left_ev_angstrom": 0.045, "structure_from_learned_potential": {"lattice_angstrom": [[11.778, 0.0, 0.0], [0.0, 11.778, 0.0], [0.0, 0.0, 11.778]], "sites_fractional": [["O", 0.303, 0.2053, 0.4577], ["Zn", 0.3409, 0.0416, 0.4199], ["O", 0.9697, 0.5074, 0.0215], ["Zn", 0.8869, 0.8359, 0.9135], ["O", 0.8146, 0.1564, 0.6863], ["O", 0.9503, 0.9838, 0.3036], ["O", 0.4029, 0.764, 0.6822], ["O", 0.7492, 0.7492, 0.8845], ["Y", 0.0028, 0.5446, 0.6084], ["Zn", 0.5607, 0.5525, 0.059], ["O", 0.2746, 0.2124, 0.9196], ["O", 0.4069, 0.9798, 0.564], ["O", 0.8802, 0.5096, 0.7592], ["O", 0.8939, 0.9501, 0.791], ["Zn", 0.4739, 0.625, 0.7679], ["O", 0.8598, 0.8802, 0.0751], ["Zn", 0.6897, 0.7407, 0.7417], ["O", 0.4045, 0.0008, 0.8206], ["Y", 0.1285, 0.2679, 0.5452], ["Zn", 0.0886, 0.9933, 0.4149], ["Y", 0.3128, 0.4677, 0.1418], ["Zn", 0.2709, 0.2001, 0.0898], ["Zn", 0.0582, 0.3788, 0.9842], ["Zn", 0.1564, 0.2631, 0.8129], ["Zn", 0.6985, 0.2539, 0.9785], ["Y", 0.6443, 0.1507, 0.3335], ["O", 0.4221, 0.4282, 0.5455], ["Zn", 0.2864, 0.4628, 0.6433], ["Zn", 0.4301, 0.6985, 0.2693], ["Zn", 0.7254, 0.497, 0.8316], ["O", 0.7118, 0.3747, 0.5824], ["O", 0.8469, 0.5795, 0.4968], ["O", 0.9125, 0.6311, 0.2016], ["O", 0.6391, 0.0189, 0.7644], ["Zn", 0.6743, 0.2452, 0.6982], ["O", 0.2758, 0.2979, 0.6943], ["O", 0.0042, 0.2455, 0.9095], ["O", 0.6586, 0.2525, 0.1446], ["O", 0.7322, 0.325, 0.8342], ["Zn", 0.0217, 0.031, 0.7383], ["Zn", 0.2341, 0.928, 0.1659], ["O", 0.2365, 0.9551, 0.3305], ["O", 0.3588, 0.6975, 0.428], ["O", 0.0553, 0.6699, 0.4517], ["Zn", 0.3886, 0.2529, 0.5828], ["Zn", 0.6266, 0.7732, 0.9912], ["Zn", 0.2756, 0.9022, 0.6421], ["Zn", 0.1291, 0.5236, 0.3865], ["O", 0.3638, 0.5039, 0.7804], ["Zn", 0.818, 0.5331, 0.0948], ["O", 0.0599, 0.152, 0.4273], ["O", 0.4842, 0.7047, 0.9223], ["O", 0.6296, 0.5827, 0.7174], ["Zn", 0.9687, 0.5864, 0.8689], ["O", 0.0681, 0.1771, 0.6986], ["Zn", 0.6457, 0.7082, 0.3169], ["O", 0.9384, 0.2341, 0.168], ["O", 0.3639, 0.8014, 0.1622], ["Zn", 0.5694, 0.3697, 0.5167], ["Zn", 0.0513, 0.804, 0.6116], ["O", 0.5508, 0.3211, 0.3637], ["Zn", 0.4098, 0.836, 0.8314], ["Zn", 0.5993, 0.4685, 0.2972], ["Zn", 0.4025, 0.2451, 0.3328], ["O", 0.1075, 0.4355, 0.8226], ["O", 0.4667, 0.0865, 0.3174], ["Zn", 0.4295, 0.5629, 0.4668], ["O", 0.081, 0.6817, 0.7157], ["Y", 0.1931, 0.7667, 0.3636], ["O", 0.5342, 0.2049, 0.9436], ["O", 0.9143, 0.866, 0.5532], ["O", 0.2661, 0.8277, 0.9249], ["O", 0.1637, 0.8794, 0.5202], ["O", 0.1677, 0.4646, 0.5362], ["O", 0.5109, 0.2241, 0.6846], ["Zn", 0.7897, 0.9468, 0.3451], ["O", 0.6514, 0.6997, 0.1419], ["O", 0.7054, 0.0309, 0.4628], ["O", 0.8083, 0.2406, 0.3631], ["Zn", 0.0497, 0.3442, 0.2182], ["Y", 0.4978, 0.8181, 0.5213], ["Zn", 0.2299, 0.5275, 0.8693], ["O", 0.3744, 0.291, 0.1828], ["Y", 0.2388, 0.018, 0.9205], ["O", 0.6794, 0.0041, 0.2268], ["O", 0.4736, 0.5471, 0.2141], ["O", 0.7546, 0.4669, 0.245], ["O", 0.7885, 0.7836, 0.3372], ["Zn", 0.7379, 0.996, 0.0773], ["Zn", 0.7014, 0.5529, 0.5677], ["Y", 0.0741, 0.6517, 0.1091], ["O", 0.8005, 0.1167, 0.9851], ["Zn", 0.7845, 0.0712, 0.8322], ["Y", 0.7718, 0.9668, 0.618], ["Y", 0.911, 0.3066, 0.7593], ["Zn", 0.5433, 0.0441, 0.9092], ["O", 0.0833, 0.027, 0.0389], ["O", 0.5859, 0.9342, 0.0218], ["O", 0.0148, 0.7293, 0.9406], ["Zn", 0.7975, 0.3135, 0.2073], ["Y", 0.4158, 0.3137, 0.8449], ["Zn", 0.9413, 0.1496, 0.3171], ["O", 0.1658, 0.3413, 0.1081], ["Zn", 0.8953, 0.7385, 0.4506], ["O", 0.2383, 0.591, 0.0158], ["O", 0.6589, 0.8136, 0.6064], ["Zn", 0.3454, 0.7211, 0.0216], ["Zn", 0.1345, 0.7817, 0.8371], ["O", 0.3277, 0.0393, 0.0913], ["Y", 0.4938, 0.948, 0.1908], ["Zn", 0.9991, 0.9338, 0.1515], ["O", 0.6984, 0.5021, 0.9927], ["O", 0.2, 0.5841, 0.2533], ["Zn", 0.4955, 0.0517, 0.6864], ["Zn", 0.8788, 0.5338, 0.3357], ["O", 0.1564, 0.9357, 0.7575], ["O", 0.1129, 0.8151, 0.1904], ["Zn", 0.5111, 0.2943, 0.0899], ["Zn", 0.8102, 0.7573, 0.1708], ["Zn", 0.9644, 0.1407, 0.029], ["O", 0.0047, 0.423, 0.3459], ["O", 0.4454, 0.4275, 0.0032], ["O", 0.9657, 0.359, 0.5871], ["Zn", 0.8438, 0.324, 0.4919], ["O", 0.5279, 0.8248, 0.3347], ["O", 0.5955, 0.5867, 0.4313]]}, "structure_after_r2scan": {"lattice_angstrom": [[11.755, 0.282, -0.099], [0.282, 11.831, 0.104], [-0.099, 0.104, 11.674]], "sites_fractional": [["O", 0.3002, 0.2065, 0.4541], ["Zn", 0.3411, 0.0429, 0.416], ["O", 0.9441, 0.5277, 0.027], ["Zn", 0.8876, 0.8511, 0.9184], ["O", 0.8126, 0.1554, 0.6848], ["O", 0.9557, 0.9823, 0.3068], ["O", 0.406, 0.7666, 0.6834], ["O", 0.7657, 0.738, 0.8856], ["Y", 0.0099, 0.5386, 0.6286], ["Zn", 0.5313, 0.5414, 0.0234], ["O", 0.2712, 0.2098, 0.9177], ["O", 0.4075, 0.978, 0.5638], ["O", 0.8686, 0.5173, 0.7625], ["O", 0.8958, 0.9578, 0.7945], ["Zn", 0.4648, 0.6203, 0.7606], ["O", 0.8669, 0.8843, 0.0808], ["Zn", 0.6922, 0.7318, 0.7431], ["O", 0.4086, 0.9958, 0.8223], ["Y", 0.1276, 0.2663, 0.5481], ["Zn", 0.0973, 0.9923, 0.4179], ["Y", 0.3049, 0.4677, 0.1358], ["Zn", 0.2629, 0.2021, 0.0862], ["Zn", 0.0404, 0.4053, 0.9726], ["Zn", 0.1501, 0.272, 0.8164], ["Zn", 0.6925, 0.2563, 0.9784], ["Y", 0.6448, 0.1526, 0.3326], ["O", 0.424, 0.427, 0.5428], ["Zn", 0.2868, 0.4595, 0.6415], ["Zn", 0.4386, 0.6973, 0.2665], ["Zn", 0.7132, 0.4892, 0.8272], ["O", 0.714, 0.3746, 0.5804], ["O", 0.8535, 0.5758, 0.5025], ["O", 0.9371, 0.6383, 0.2301], ["O", 0.6432, 0.0111, 0.767], ["Zn", 0.6692, 0.2444, 0.6897], ["O", 0.2757, 0.2935, 0.6918], ["O", 0.9931, 0.2641, 0.9141], ["O", 0.6574, 0.2592, 0.1446], ["O", 0.7209, 0.3221, 0.83], ["Zn", 0.0216, 0.033, 0.7367], ["Zn", 0.2394, 0.925, 0.1645], ["O", 0.2415, 0.9508, 0.3304], ["O", 0.3647, 0.7005, 0.4239], ["O", 0.0636, 0.6688, 0.4667], ["Zn", 0.3898, 0.2553, 0.5767], ["Zn", 0.6379, 0.7597, 0.998], ["Zn", 0.2794, 0.9, 0.6433], ["Zn", 0.1231, 0.5227, 0.3877], ["O", 0.3569, 0.5054, 0.7797], ["Zn", 0.7904, 0.5517, 0.1001], ["O", 0.0581, 0.1467, 0.4371], ["O", 0.4906, 0.693, 0.9279], ["O", 0.6228, 0.585, 0.7111], ["Zn", 0.9091, 0.6171, 0.8835], ["O", 0.0662, 0.1796, 0.7073], ["Zn", 0.6592, 0.7032, 0.3171], ["O", 0.9402, 0.2334, 0.1713], ["O", 0.3726, 0.8032, 0.1564], ["Zn", 0.5753, 0.3768, 0.5039], ["Zn", 0.0701, 0.7865, 0.6122], ["O", 0.5455, 0.3246, 0.3549], ["Zn", 0.4154, 0.8318, 0.8372], ["Zn", 0.5972, 0.4681, 0.2807], ["Zn", 0.3996, 0.246, 0.3317], ["O", 0.1014, 0.4373, 0.8111], ["O", 0.4691, 0.0868, 0.3182], ["Zn", 0.4315, 0.5622, 0.4644], ["O", 0.1172, 0.6685, 0.726], ["Y", 0.192, 0.7615, 0.3629], ["O", 0.5323, 0.1963, 0.9464], ["O", 0.9188, 0.8449, 0.5788], ["O", 0.2705, 0.8298, 0.9248], ["O", 0.1692, 0.8729, 0.5203], ["O", 0.1643, 0.4578, 0.5382], ["O", 0.5101, 0.2169, 0.6827], ["Zn", 0.795, 0.9491, 0.3479], ["O", 0.6921, 0.6932, 0.1458], ["O", 0.7141, 0.0337, 0.4655], ["O", 0.8056, 0.2413, 0.3638], ["Zn", 0.0476, 0.3459, 0.213], ["Y", 0.4994, 0.8167, 0.5187], ["Zn", 0.206, 0.5568, 0.8426], ["O", 0.3645, 0.2885, 0.1796], ["Y", 0.2408, 0.0198, 0.9181], ["O", 0.6801, 0.0069, 0.2269], ["O", 0.4726, 0.5509, 0.1937], ["O", 0.7582, 0.4697, 0.247], ["O", 0.7916, 0.7878, 0.3497], ["Zn", 0.7387, 0.9976, 0.0776], ["Zn", 0.708, 0.5501, 0.568], ["Y", 0.0711, 0.6541, 0.1074], ["O", 0.7996, 0.1182, 0.987], ["Zn", 0.7813, 0.0783, 0.8324], ["Y", 0.7754, 0.9589, 0.6238], ["Y", 0.9012, 0.3057, 0.7564], ["Zn", 0.5471, 0.0372, 0.9105], ["O", 0.0853, 0.0319, 0.0357], ["O", 0.5935, 0.922, 0.0237], ["O", 0.0121, 0.7358, 0.9357], ["Zn", 0.7977, 0.3159, 0.2062], ["Y", 0.4089, 0.308, 0.8412], ["Zn", 0.9417, 0.1484, 0.321], ["O", 0.1554, 0.3546, 0.0973], ["Zn", 0.8999, 0.7325, 0.4621], ["O", 0.2326, 0.5933, 0.006], ["O", 0.6595, 0.8137, 0.6089], ["Zn", 0.3404, 0.7156, 0.0243], ["Zn", 0.1337, 0.7885, 0.842], ["O", 0.3281, 0.0395, 0.0921], ["Y", 0.4961, 0.949, 0.19], ["Zn", 0.0067, 0.9422, 0.1514], ["O", 0.6828, 0.5008, 0.9869], ["O", 0.2007, 0.582, 0.2561], ["Zn", 0.4966, 0.0469, 0.6867], ["Zn", 0.8832, 0.5297, 0.3411], ["O", 0.1587, 0.9364, 0.7555], ["O", 0.1193, 0.815, 0.1857], ["Zn", 0.5029, 0.2835, 0.0907], ["Zn", 0.8369, 0.766, 0.1888], ["Zn", 0.9644, 0.1501, 0.0268], ["O", 0.01, 0.4118, 0.3507], ["O", 0.4329, 0.415, 0.9969], ["O", 0.9644, 0.3614, 0.5908], ["Zn", 0.8495, 0.3247, 0.4879], ["O", 0.5358, 0.8195, 0.3311], ["O", 0.5976, 0.579, 0.4253]]}, "run_times": ["r²SCAN and HSE06 on the channel's crystal in our DFT code (4 atoms): 11 s on 16 vCPUs (Intel Xeon).", "melt, quench and vibrations of the glass with PET-MAD, 6 runs (126 atoms): 2,283 to 2,630 s each on 4 vCPUs (AMD EPYC).", "r²SCAN relaxation of the glass in our DFT code, 6 runs (126 atoms): 142 to 496 s each on 16 vCPUs (Intel Xeon).", "levels of the glass in our DFT code, once with HSE06 and twice with dielectric-dependent PBE0, 6 runs (126 atoms): 652 to 1,145 s each on 16 vCPUs (Intel Xeon).", "melt and quench of the insulator on the channel with PET-MAD, 10 runs (303 atoms): 1,214 to 1,772 s each on 16 vCPUs (AMD EPYC).", "r²SCAN relaxation of the stack in our DFT code, 10 runs (393 atoms): 318 to 1,704 s each on 16 vCPUs (Intel Xeon)."]}